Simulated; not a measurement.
{"formula": "W2SeS3", "space_group": "P-6m2", "property": "second-order optical susceptibility", "method": {"name": "r²SCAN perturbation theory to third order, for the electrons at low frequency with the ions held, on the structure from r²SCAN+rVV10", "program": "The DFT code, with our own scripts for the figures over directions", "known_error": "In our tests on CdTe, ZnGeP₂, GaAs and ZnO, whose gaps in r²SCAN are under 1.5 eV, the largest entries were 1.2, 1.2, 1.35 and 3.2 times those measured with infrared light (ZnO's by Zu et al., arXiv:2304.14532), and a smaller entry was far rougher."}, "notes": ["The response has local fields but no excitons, and keeps r²SCAN's own gap, which is about 1.3 eV on its k-mesh, though a mesh can miss the band edges.", "d is half of χ⁽²⁾, in Voigt's notation with x along a and z along c. Symmetry, and Kleinman's at low frequency, gives the entries that aren't listed, and all change sign in the inverted crystal.", "A powder's d is Kurtz and Perry's root mean square over orientations, which ignores phase matching. The largest d is a size, without its sign.", "A direction in square brackets is a lattice vector's.", "The values leave out spin–orbit coupling.", "The remaining notes are on the crystal's structure and ground state.", "With spin–orbit coupling a gap in r²SCAN+rVV10 is usually too narrow, so it needn't be nearer the real one than the gap without."], "caution": "The crystal's structure or ground state is in some doubt; see the notes after the results.", "values": {"powder_d_pm_per_V": 2.99, "largest_d_with_pump_and_harmonic_polarised_alike_pm_per_V": 4.33, "light_polarised_for_that_d": "along [1 −1 0]", "d_pm_per_V": {"d22": 4.33}, "refractive_indices_for_light_polarised": {"across c": 3.697, "along c": 2.383}, "miller_ratio_pm_per_V": 0.003}, "structure": {"cell": {"a": 3.2, "c": 25.322}, "sites": [["W", "1a", 0, 0, 0], ["W", "1b", 0, 0, 0.5], ["W", "2h", "1/3", "2/3", 0.2457], ["Se", "2h", "1/3", "2/3", 0.4328], ["S", "2g", 0, 0, 0.1844], ["S", "2g", 0, 0, 0.307], ["S", "2h", "1/3", "2/3", 0.0613]], "relaxed_in": "r²SCAN+rVV10", "starting_structure": "a calculated one from the Alexandria database"}, "ground_state": {"method": "r²SCAN+rVV10", "program": "dft", "energy_above_hull_meV_per_atom": 10, "magnetic_order": "none"}, "notes_on_the_results": {"notes": ["Miller's ratio is the powder's d over the cube of the mean linear susceptibility. The run bounds its own numerical error at 0.01 pm/V in an entry of d.", "The remaining notes are on the crystal's structure and ground state.", "The crystal's relaxation began in space group P3m1 with 12 atoms in the primitive cell, and ended within 0.03 Å of the higher symmetry of space group P-6m2.", "At its size, the gap in r²SCAN+rVV10 is typically 20 to 40% too narrow, by our tests, and can be under half the real one."]}, "run_times": {"this_property": ["r²SCAN DFPT Raman tensors and χ⁽²⁾ with their ground state (12 atoms, 49 k-points, 338-point k-mesh for the density and further k-points of its own for the field's response): 2.7 min on 16 vCPUs (AMD EPYC)."]}}